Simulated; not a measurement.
{"formula": "Cu2CdGeTe2Se2", "space_group": "Fmm2", "property": "point defect", "of": {"defect": "Pr on Cd's site"}, "method": {"name": "HSE06 supercell at one k-point, with the atoms held where r²SCAN+rVV10 left them after a search in PBEsol, and corrected for its size, with the 4f electrons of Pr held in the core, as many as Pr³⁺ has", "program": "VASP 6.6.1, with our DFT code for the band gap and the permittivities, and pydefect 0.10.1 for the correction", "known_error": "This sort of defect wasn't checked systematically, but donors' levels deeper than 0.1 eV were 0.3 eV from measured ones on average, and anion vacancies' 0.5 eV; any level at which the 4f shell of Pr gains or loses an electron is missing, and so is any charge that needs one; those tests had no host whose gap r²SCAN closes."}, "notes": ["The 4f electrons of Pr are held in the core, so any band edge, level or trapping that they would bring is left out.", "A shallow level's depth isn't the hybrid's own, since the model takes its mass and permittivity from the study in r²SCAN.", "The remaining notes are on the crystal's structure and ground state.", "r²SCAN+rVV10 puts Cu's and Ag's filled d levels too high, so such a compound's gap is typically 0.6 to 1.1 eV too narrow, and can close."], "caution": "Some of these results are doubtful; see the notes after them.", "structure": {"cell": {"a": 8.407, "b": 8.452, "c": 11.439}, "sites": [["Cu", "8b", 0.25, 0.25, 0], ["Cd", "4a", 0, 0, 0.2255], ["Ge", "4a", 0, 0, 0.732], ["Te", "8c", 0, 0.2381, 0.8752], ["Se", "8d", 0.2285, 0, 0.6016]], "relaxed_in": "r²SCAN+rVV10", "starting_structure": "a calculated one from the Open Quantum Materials Database"}, "values": {"host_band_gap_eV": 0.61, "stable_charges": [1, 0], "transition_levels": [{"charges": "+1/0", "above_valence_band_eV": 0.59, "below_conduction_band_eV": 0.02, "kind": "shallow donor"}]}, "ground_state": {"method": "r²SCAN+rVV10", "program": "our DFT code", "energy_above_hull_meV_per_atom": 30, "magnetic_order": "none"}, "notes_on_the_results": {"notes": ["Charges from +1 to −1 were calculated, in a supercell of 48 atoms whose images lie 11.0 Å apart. There, at one mean-value k-point, away from Γ, VASP relaxed ten defect structures with PBEsol, and then, with r²SCAN+rVV10, the best at each charge that the defect held. A relaxation stops, often at its first step in the second functional, once it is predicted to gain under 4 meV more in the first or 8 meV in the second, and that gain is counted. One that runs out of steps may have up to 50 meV left. The size correction (after Kumagai and Oba) uses a static permittivity of 12.8 to 13.6 by axis, from our DFT code's perturbation theory with r²SCAN. That functional gives this crystal a direct gap of only 0.06 eV, so the permittivity is a rough one, from a coarse k-mesh that avoids the points of high symmetry.", "VASP then ran HSE06 on two of the defect's structures and on the perfect cell, with the atoms held. Those are the states that were stable in r²SCAN or might become so, and the hybrid hasn't tested any other charge. The valence-band top is the perfect cell's highest level, moved by r²SCAN's step from its k-point to the true top, and the gap of 0.6 eV is HSE06's by our DFT code. Spin–orbit coupling is left out, and may narrow that gap by up to a few tenths of an eV.", "As the Fermi level rises through the gap, the defect's charge goes from +1 to 0. (+1/0) is shallow: no deeper state of its electron was found, and a hydrogen-like model with a calculated band mass of 0.22 free-electron masses binds it by roughly 0.017 eV. No negative state was found to be stable in the gap.", "Counting from the valence-band top, the study from r²SCAN+rVV10's energies, in the same gap, has (+1/0) shallow, about 0.017 eV from the conduction-band bottom by a hydrogen-like model.", "At a charge of +1, it has 2 Se at 2.86 Å, 4 Te at 3.21 to 3.52 Å and 4 Cu at 3.36 Å, where Cd had 2 Se at 2.69 Å and 2 Te at 2.80 Å, and lies 1.1 Å off the site.", "With so narrow a gap in r²SCAN the bands are far from parabolic, so the band mass is rough, and so is a shallow level's depth. Only the nearest neighbours are listed, so longer bonds may be left out.", "In r²SCAN+rVV10 the crystal's bands meet or nearly do, so its step to the valence-band top is rough."]}, "run_times": {"this_property": ["Our DFT code, r²SCAN single point, 2 runs (8 atoms): 12 s (4×4×4 k-mesh) and 37 s (432 k-points) on 4 vCPUs (AMD EPYC).", "Our DFT code, r²SCAN single point with band energies (8 atoms, 245 k-points, bands at 183 k-points): 16 s on 16 vCPUs (AMD EPYC).", "Our DFT code, r²SCAN single point with band energies, 3 runs (8 atoms): from 17 s (5×5×5 k-mesh, bands at 4 k-points) to 25 s (245 k-points, bands at 4 k-points) on 4 vCPUs (AMD EPYC), summing to 64 s.", "Our DFT code, HSE06 single point with band energies, 2 runs (8 atoms, 75 k-points): 90 s (bands at 4 k-points) and 1.7 min (bands at 3 k-points) on 16 vCPUs (AMD EPYC).", "Our DFT code, HSE06 single point (8 atoms, 75 k-points): 66 s on 16 vCPUs (AMD EPYC).", "Our DFT code, r²SCAN DFPT permittivity and Born charges with their ground state (8 atoms, 45 k-points): 14 min on 4 vCPUs (AMD EPYC).", "Our DFT code, r²SCAN DFPT Γ-point phonons with their ground state (8 atoms, 45 k-points): 14 min on 16 vCPUs (AMD EPYC).", "pydefect, finite-size charge corrections, 11 runs: 2 to 3 s each on 4 vCPUs, summing to 23 s.", "Its runs, timed or not, include those on the perfect crystal, and the semilocal search for the defect's structures."]}}